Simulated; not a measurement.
{"material": "C2/m TaSb₂(20-1) on Pm-3m TbZn(110)", "family": "joints between two conductors", "design": {"substrate": "TbZn", "film": "TaSb2", "fit": 1}, "method": "One abrupt interface between two stoichiometric slabs in vacuum, at 0 K, with the film strained to the substrate. Indices are on the axes of each space group's standard setting. Each crystal was relaxed beforehand in r²SCAN+rVV10 in VASP. The learned potential PET-MAD ranked its faces and endings, and with D3 chose the arrangement, and but for magnetic metals and some other magnets set the film's thinning and inner displacements and each slab's far face, which DFT holds as they are. r²SCAN+rVV10 in our DFT code (PAW, 480 eV, dipole correction) relaxed up to 6 Å on each side of the interface, and the same atoms of each slab alone, for up to three pairs of endings. The values are those of the pair with the highest work of separation less the cost of its two cuts, which is the potential's less what the bare slabs gain in DFT.", "check_against_measurements": {"summary": "The works were compared with published values for 30 pairs. The 6 pairs of solid elements, whose values rest on estimated surface energies, were 0.27 J/m² off (root mean square), but the 24 of a metal on a carbide, nitride or boride, mostly measured as liquid drops and then raised by 28% (the median by which the solid metals' calculated surface energies exceed their liquids' measured surface tensions), were 1.3 J/m² too high on average, and their differences hardly beat predicting none (1.15 against 1.26 J/m²). The work functions of 41 faces, nearly all of elements, were 0.31 eV off, and 0.11 eV too low on average. Works between other compounds, and the distance, are unchecked. About a fifth of the library was added after this comparison: most of its magnets, ordered alloys and semimetals, every crystal of over 24 atoms, and those with Pr, Nd or a noble gas.", "properties": {"work of separation": {"bar": "missed, with an error in a change of 1.18 J/m², against a bar of 0.45 and 1.44 for predicting no change", "least_change_taken_as_resolved": "1.45 J/m²"}, "contact potential": {"bar": "missed, with an error in a change of 0.41 eV, against a bar of 0.30 and 0.82 for predicting no change", "least_change_taken_as_resolved": "0.45 eV"}}}, "known_limit": "Where our DFT code holds a lanthanide's 4f shell in the core, it uses pslibrary's PAW files with an added f projector. That projector was set by agreement with VASP, so a repeat in VASP isn't wholly independent.", "warnings": ["The 4f electrons of Tb are held in the core, as for a trivalent atom, by pslibrary's PAW files with an added f projector that was set by agreement with VASP.", "Nothing tests how far the two crystals would react in time, or whether this interface could be grown. Other faces, endings or oxygen contents can give very different values."], "caution": "Some of these results are doubtful; see the notes after them.", "substrate": {"formula": "TbZn", "space_group": "Pm-3m", "lattice_lengths_A": [3.546, 3.546, 3.546], "face": "(110)", "cells_in_the_ending": 1, "outer_planes_before_relaxing": "TbZn, TbZn at 2.5 Å", "on_the_relaxed_bare_face": "each element's outermost atom lies at a depth of 0.0 Å for Tb and 0.1 Å for Zn", "bare_work_function_eV": 3.66}, "film": {"formula": "TaSb2", "space_group": "C2/m", "lattice_lengths_A": [10.245, 3.672, 8.328], "face": "(20-1)", "cells_in_the_ending": 1, "outer_planes_before_relaxing": "Sb, Sb at 0.3 Å, Ta at 1.0 Å, Ta at 2.1 Å", "on_the_relaxed_bare_face": "each element's outermost atom lies at a depth of 0.0 Å for Sb and 1.1 Å for Ta", "note": "The lattice lengths are the unstrained crystal's, and the bare levels the strained film's.", "bare_work_function_eV": 4.89}, "fit": "2 cells of TaSb₂(20-1) on 3 of TbZn(110), with [010] along [001], in 53.4 Å² and 66 atoms; the film is strained by +4.0% and −3.4% in the plane and +0.2% along its normal", "values": {"work_of_separation_J_per_m2": 2.19, "shortest_distance_across_A": 2.88, "contact_potential_eV": 1.22}, "standard_errors": {}, "definitions": {"work_of_separation_J_per_m2": "The energy to part the interface into two relaxed slabs, with the film still strained.", "shortest_distance_across_A": "The shortest distance between an atom of the substrate and one of the film.", "contact_potential_eV": "The film's work function less the substrate's, on the bare faces that join."}, "search": ["the learned potential PET-MAD, with D3's dispersion, relaxed 32 placings, and has a work of separation of 2.37 J/m² for this one", "TbZn ends, before relaxing and in one cell of its face, in TbZn, TbZn at 2.5 Å", "TaSb₂ ends, before relaxing and in one cell of its face, in Sb, Sb at 0.3 Å, Ta at 1.0 Å, Ta at 2.1 Å", "the potential has no spin, and was given Y in place of Tb"], "other_endings": [], "bonding": "shortest distance across 2.88 Å (Sb–Zn, the film's atom first); contacts within 1.17 times their covalent radii and 0.7 Å of both atoms' shortest: Sb–Zn 5.6 per nm² at 2.88–2.89 Å, Sb–Tb 13.1 per nm² at 2.99–3.39 Å, Ta–Tb 3.7 per nm² at 3.57 Å", "structure": {"cell_A": [[3.546, 0.0, 0.0], [0.0, 15.045, 0.0], [0.0, 0.0, 38.4]], "symbols": "Tb Zn Tb Zn Tb Zn Tb Zn Tb Zn Tb Zn Tb Zn Tb Zn Tb Zn Tb Zn Tb Zn Tb Zn Tb Zn Tb Zn Tb Zn Sb Sb Ta Ta Sb Sb Sb Sb Ta Ta Sb Sb Sb Sb Ta Ta Sb Sb Sb Sb Ta Ta Sb Sb Sb Sb Ta Ta Sb Sb Sb Sb Ta Ta Sb Sb", "substrate_atoms": 30, "positions_from_the_learned_potential_A": [[3.54, 15.04, 6.53], [1.77, 2.5, 6.59], [0.0, 2.5, 9.03], [1.78, 15.05, 8.98], [0.0, 0.0, 11.53], [1.77, 2.51, 11.53], [3.54, 2.48, 13.95], [1.77, 0.02, 14.08], [3.54, 15.03, 16.62], [1.77, 2.44, 16.28], [3.54, 5.01, 6.53], [1.77, 7.52, 6.59], [0.0, 7.52, 9.03], [1.78, 5.01, 8.98], [0.0, 5.02, 11.53], [1.77, 7.52, 11.53], [0.0, 7.54, 14.11], [1.78, 5.03, 13.97], [3.54, 4.94, 16.46], [1.77, 7.5, 16.66], [3.54, 10.02, 6.53], [1.77, 12.53, 6.59], [0.0, 12.53, 9.03], [1.78, 10.03, 8.98], [0.0, 10.03, 11.53], [1.77, 12.54, 11.53], [3.54, 12.57, 13.99], [1.77, 10.04, 14.02], [3.54, 10.18, 16.54], [1.77, 12.63, 16.4], [3.55, 2.26, 31.87], [0.01, 6.38, 31.64], [1.77, 4.26, 30.73], [0.01, 8.78, 29.71], [1.78, 6.63, 29.16], [0.0, 3.36, 28.72], [1.78, 1.43, 26.78], [1.78, 5.73, 26.46], [0.01, 3.58, 25.83], [1.78, 8.06, 24.67], [0.01, 5.9, 24.04], [1.78, 2.68, 23.72], [1.78, 8.27, 21.81], [0.0, 5.02, 21.41], [1.78, 2.88, 20.83], [0.0, 7.34, 19.74], [1.77, 5.29, 18.89], [0.0, 2.08, 18.74], [1.77, 9.78, 31.87], [1.78, 13.91, 31.64], [0.0, 11.78, 30.73], [1.78, 1.26, 29.71], [0.01, 14.15, 29.16], [1.78, 10.89, 28.72], [0.01, 8.95, 26.78], [0.01, 13.25, 26.46], [1.78, 11.1, 25.83], [0.0, 0.53, 24.67], [1.78, 13.42, 24.04], [0.0, 10.21, 23.72], [0.01, 0.74, 21.74], [1.77, 12.58, 21.32], [0.0, 10.4, 20.78], [1.78, 14.93, 19.61], [0.01, 12.72, 18.73], [1.77, 9.36, 18.83]], "relaxed_positions_A": [[3.54, 15.04, 6.53], [1.77, 2.5, 6.59], [0.0, 2.5, 9.03], [1.78, 15.05, 8.98], [0.0, 0.0, 11.53], [1.77, 2.51, 11.53], [3.55, 2.51, 13.9], [1.77, 0.02, 14.03], [3.55, 15.08, 16.56], [1.77, 2.46, 16.25], [3.54, 5.01, 6.53], [1.77, 7.52, 6.59], [0.0, 7.52, 9.03], [1.78, 5.01, 8.98], [0.0, 5.02, 11.53], [1.77, 7.52, 11.53], [-0.0, 7.55, 14.08], [1.77, 5.04, 13.94], [3.55, 4.94, 16.42], [1.77, 7.5, 16.61], [3.54, 10.02, 6.53], [1.77, 12.53, 6.59], [0.0, 12.53, 9.03], [1.78, 10.03, 8.98], [0.0, 10.03, 11.53], [1.77, 12.54, 11.53], [3.55, 12.56, 13.98], [1.77, 10.03, 13.99], [3.55, 10.15, 16.53], [1.77, 12.65, 16.45], [3.54, 2.22, 31.93], [0.0, 6.35, 31.71], [1.77, 4.22, 30.79], [0.0, 8.74, 29.78], [1.78, 6.59, 29.22], [0.0, 3.33, 28.78], [1.78, 1.39, 26.84], [1.78, 5.69, 26.53], [0.0, 3.54, 25.89], [1.77, 8.02, 24.74], [0.0, 5.86, 24.1], [1.77, 2.65, 23.78], [1.77, 8.23, 21.84], [0.0, 4.99, 21.44], [1.78, 2.85, 20.86], [0.0, 7.31, 19.77], [1.77, 5.24, 18.89], [0.0, 2.03, 18.79], [1.77, 9.74, 31.93], [1.78, 13.87, 31.71], [-0.0, 11.74, 30.79], [1.78, 1.22, 29.78], [0.0, 14.12, 29.22], [1.77, 10.85, 28.78], [0.0, 8.91, 26.84], [0.0, 13.22, 26.53], [1.78, 11.06, 25.89], [0.0, 0.5, 24.74], [1.78, 13.39, 24.1], [0.0, 10.17, 23.78], [0.0, 0.72, 21.77], [1.77, 12.54, 21.32], [0.0, 10.34, 20.81], [1.78, 14.9, 19.65], [0.0, 12.72, 18.73], [1.77, 9.33, 18.84]], "largest_force_eV_per_A": 0.02}, "notes_on_the_results": {"warnings": ["TaSb₂ has few states at its Fermi level, which its faces, strain or doping can therefore move, and it's calculated without spin–orbit coupling."]}, "run_times": ["structure search with the learned potential PET-MAD and D3 (66 atoms): 107 s on 16 vCPUs (AMD EPYC).", "r²SCAN+rVV10 relaxation of a slab in our DFT code, 3 runs (30 to 66 atoms): 46 to 216 s each on 16 vCPUs (AMD EPYC, Intel Xeon).", "r²SCAN+rVV10 single point of a slab in our DFT code, 3 runs (30 to 66 atoms): 91 to 324 s each on 16 vCPUs (AMD EPYC)."]}